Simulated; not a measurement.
{"formula": "CaV4O4(PO4)4", "space_group": "P-1", "property": "band gap", "method": {"name": "HSE06, without phonons or spin–orbit coupling", "program": "dft", "known_error": "In our tests on seven magnetic oxides of Ti or V, HSE06's gap was 0.9 to 2.2 eV wider than the measured one."}, "notes": ["The least direct gap is taken within one spin.", "HSE06 can hold up moments and open a false gap in a compound that is really a metal, as many with one d electron or a mixed valence are.", "Coordinates of k are in the reciprocal axes of the conventional cell.", "The remaining notes are on the crystal's structure and ground state.", "r²SCAN+U can choose the wrong magnetic order, or give one to a crystal that really has none.", "A U can give moments to a compound with one d electron that really has none, as it does the metal SrVO₃, and VO₂, whose ions really pair."], "caution": "The crystal's structure or ground state is in some doubt; see the notes after the results.", "values": {"band_gap_eV": 1.52, "gap_type": "indirect", "valence_top_at": "zone-boundary point k = (0.5, 0, 0.5)", "conduction_bottom_at": "Γ", "least_direct_gap_eV": 1.67, "least_direct_gap_at": "zone-boundary point k = (0.5, 0, 0.5)", "sizes_of_the_largest_moments_within_atomic_spheres_μB": {"V": 0.73}}, "structure": {"cell": {"a": 5.214, "b": 7.226, "c": 10.21, "alpha": 70.95, "beta": 76.1, "gamma": 69.73}, "sites": [["Ca", "1a", 0, 0, 0], ["V", "1b", 0, 0, 0.5], ["V", "1e", 0.5, 0.5, 0], ["V", "2i", 0.0746, 0.7043, 0.2836], ["P", "2i", 0.2963, 0.5777, 0.7097], ["P", "2i", 0.4239, 0.0364, 0.2193], ["O", "2i", 0.0062, 0.1946, 0.5736], ["O", "2i", 0.0951, 0.4948, 0.6732], ["O", "2i", 0.2233, 0.6487, 0.0965], ["O", "2i", 0.2211, 0.8073, 0.6377], ["O", "2i", 0.2476, 0.9404, 0.1753], ["O", "2i", 0.2603, 0.5446, 0.8692], ["O", "2i", 0.272, 0.0939, 0.7965], ["O", "2i", 0.3191, 0.0383, 0.3732], ["O", "2i", 0.4009, 0.2507, 0.1202], ["O", "2i", 0.4087, 0.5233, 0.3483]], "relaxed_in": "r²SCAN+U (U = 1 eV on V)", "starting_structure": "a calculated one from the Alexandria database"}, "ground_state": {"method": "r²SCAN+U", "program": "dft", "energy_above_hull_meV_per_atom": 81, "band_gap_eV": 0.19, "magnetic_order": "ferromagnetic", "kind_of_order_is_decided_in_this_method": false}, "notes_on_the_results": {"notes": ["Both edges belong to the majority spin.", "The remaining notes are on the crystal's structure and ground state.", "The magnetic order is undecided, since the lowest states are too close to rank with confidence."]}, "run_times": {"this_property": ["HSE06 single point with band energies, 2 runs (29 atoms, 24 k-points, spin-polarised): 74 s (bands at 4 k-points) and 82 s (bands at 7 k-points) on 16 vCPUs (AMD EPYC)."]}}